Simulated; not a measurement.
{"formula": "Ag2AlSnS4", "space_group": "I-4", "property": "Mössbauer parameters", "of": {"nucleus": "119Sn"}, "method": {"name": "r²SCAN", "program": "dft", "known_error": "In our tests its isomer shifts missed 27 measured ones by 0.12 mm/s on average, and its splittings were typically a quarter off, and too large for tin(II)."}, "notes": ["The parameters are for atoms at rest. Velocities are for the γ ray of 23.87 keV. The splitting has the sign of eQVzz, for the excited level's tabulated quadrupole moment Q of −132 mb (Stone, IAEA, INDC(NDS)-0833, 2021).", "The hyperfine field rests on the calculated magnetic order, leaves out its orbital and dipolar parts, and isn't given as a value. At Sb in Pd₂MnSb it was 15% too large (Phys. Rev. C 13, OSTI 7362589).", "The isomer shift is against CaSnO₃ or SnO₂, from the density at the nucleus by a straight line that is fitted to the measured shifts of 27 sites. How well it ranks similar crystals hasn't been tested.", "Spin–orbit coupling is left out, which can move the gradients at and beside Sn. In our tests it moved some heavy elements' by next to nothing, and Bi's in Bi₂Se₃ by over half.", "The gradients are those of the magnetic state, whose order, uneven filling of the orbitals or slight distortion can give a site a gradient or an asymmetry that the structure's symmetry forbids."], "caution": "The crystal's structure or ground state is in some doubt; see the notes after the results.", "structure": {"cell": {"a": 5.819, "c": 11.239}, "sites": [["Ag", "2a", 0, 0, 0], ["Ag", "2c", 0, 0.5, 0.25], ["Al", "2b", 0, 0, 0.5], ["Sn", "2d", 0, 0.5, 0.75], ["S", "8g", 0.2233, 0.2317, 0.3867]], "relaxed_in": "r²SCAN", "starting_structure": "a calculated one from the Alexandria database"}, "values": {"sites": {"Sn": {"isomer_shift_mm_per_s": 2.94, "quadrupole_splitting_mm_per_s": 0.21, "Vzz_1e21_V_per_m2": -2.52, "asymmetry": 0, "Vzz_axis": "along c", "contact_hyperfine_field_T": null}}}, "ground_state": {"method": "r²SCAN", "program": "dft", "energy_above_hull_meV_per_atom": 99, "magnetic_order": "ferromagnetic", "kind_of_order_is_decided_in_this_method": false}, "notes_on_the_results": {"notes": ["At Sn the calculation gives a contact hyperfine field of +429.5 T, counted as positive along the crystal's net spin moment.", "By Löwdin's projections, Sn's valence shell holds 1.62 s and 1.72 p electrons, of which the p orbital along the axis of Vzz holds 0.59 electrons, and the two across it 0.57 each on average. These counts move charge from anions to cations, so they compare only between sites with like neighbours, and to about 0.03 electron. In our tests an imbalance of under 0.2 electron followed the gradient poorly. In a few test crystals an s electron was worth about +3.6 mm/s of shift, and a p electron −0.4.", "The remaining notes are on the crystal's structure and ground state.", "The magnetic order is undecided, since a rougher run with opposed spins, which are slight within the atomic spheres, ended near or below parallel spins and wasn't followed up. DFT often gives a metal weak moments that the real one lacks, so this one's may not be real."]}, "run_times": {"this_property": ["r²SCAN single point with electric field gradients, 2 runs (8 atoms, spin-polarised): 50 s (972 k-points) and 72 s (2,000 k-points) on 16 vCPUs (AMD EPYC).", "r²SCAN single point (8 atoms, 432 k-points, spin-polarised): 33 s on 16 vCPUs (AMD EPYC).", "Together these used 41 vCPU-minutes."]}}